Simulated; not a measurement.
{"formula": "AuSCl5", "space_group": "P2_1/c", "property": "relaxed structure and formation energy", "method": {"name": "r²SCAN+rVV10", "program": "dft", "known_error": "On crystals of molecules or chains in our tests, it missed measured formation enthalpies by 0.07 eV per atom and volumes by 3% on average. Its competing phases and elements may have used any of our builds. Put on one zero, their energies agreed within 0.13 meV per atom in nine of ten, but about one magnetic run in fifty ended in another state."}, "notes": ["The values with spin–orbit coupling rest on a further run, with no atom moved. All the others leave it out.", "The hull is built from a list of measured and predicted phases of these elements, in the same method. Most of those were relaxed by a learned potential and then loosely by DFT, which in a few left the potential's cell as it was.", "In our tests the cohesive energies of 22 transition metals missed by 0.4 eV per atom on average, and a compound carries its elements' errors in proportion.", "The cohesive energy is relative to free atoms, and not to free molecules.", "A label such as Cl1 counts that element's sites, in the structure's order.", "The formation energy is relative to fcc Au, orthorhombic S₈ and Cl₂ molecules.", "Our list of phases has no other structure of this formula, so none was compared.", "In a crystal of molecules, the gap in r²SCAN+rVV10 was typically 35 to 45% narrower than by G₀W₀ in our tests."], "structure": {"cell": {"a": 8, "b": 8.081, "c": 12.798, "beta": 116.1}, "sites": [["Au", "4e", 0.0896, 0.1739, 0.1554], ["S", "4e", 0.236, 0.2273, 0.0354], ["Cl", "4e", 0.0761, 0.617, 0.2399], ["Cl", "4e", 0.179, 0.6514, 0.5186], ["Cl", "4e", 0.2468, 0.024, 0.5457], ["Cl", "4e", 0.3559, 0.2096, 0.323], ["Cl", "4e", 0.506, 0.1667, 0.1209]], "relaxed_in": "r²SCAN+rVV10", "before_relaxation": {"source": "a measured one from the Crystallography Open Database", "space_group": "P2_1/c", "cell": {"a": 8.067, "b": 8.27, "c": 12.883, "beta": 115.88}, "sites": [["Au", "4e", 0.0921, 0.168, 0.1554], ["S", "4e", 0.2348, 0.2254, 0.0368], ["Cl", "4e", 0.0697, 0.6083, 0.2428], ["Cl", "4e", 0.1713, 0.6575, 0.5159], ["Cl", "4e", 0.2502, 0.0351, 0.551], ["Cl", "4e", 0.3549, 0.1938, 0.3189], ["Cl", "4e", 0.4981, 0.1624, 0.1162]]}}, "values": {"formation_energy_eV_per_atom": -0.427, "energy_above_hull_meV_per_atom": 0, "cohesive_energy_eV_per_atom": 2.35, "band_gap_eV": 2.01, "gap_is_direct": false, "least_direct_gap_eV": 2.04, "density_g_per_cm3": 3.63, "volume_Å3_per_atom": 26.54, "magnetic_order": "none", "formation_energy_with_spin_orbit_eV_per_atom": -0.434, "band_gap_with_spin_orbit_eV": 2.01, "least_direct_gap_with_spin_orbit_eV": 2.05, "dimensions_of_bonding": 0, "is_polar": false, "nearest_neighbours_Å": {"S–Cl": 2.01, "Au–Cl": 2.28}, "neighbours": {"Au": "3 Cl (1 at 2.28, 1 at 2.31 and 1 at 2.32 Å) and 1 S at 2.35 Å [AuCl₃S square, angles 85 to 94°]", "S": "2 Cl at 2.01 Å (102° apart) and 1 Au at 2.35 Å", "Cl1, Cl2 and Cl4": "1 Au at 2.28 to 2.32 Å", "Cl3 and Cl5": "1 S at 2.01 Å"}, "lowest_mixture_of_other_formulas": [{"formula": "AuSCl7", "space_group": "P2_1/c", "share_of_atoms": 0.714, "formation_energy_eV_per_atom": -0.435, "structure_is_from": "the Materials Project"}, {"formula": "AuS2Cl2", "space_group": "P-1", "share_of_atoms": 0.159, "formation_energy_eV_per_atom": -0.279, "structure_is_from": "Alexandria"}, {"formula": "AuCl3", "space_group": "P2_1/c", "share_of_atoms": 0.127, "formation_energy_eV_per_atom": -0.454, "structure_is_from": "the Materials Project"}], "energy_above_that_mixture_meV_per_atom": -15}, "measured": ["Measured at an unlisted temperature: a = 8.067 Å, b = 8.270 Å, c = 12.883 Å and β = 115.88° (Zhurnal Neorganicheskoi Khimii 36, 2534, 1991; COD 1510096). The relaxed volume is 3.9% smaller. In the measured cell, the relaxed fractional coordinates put every atom within 0.14 Å of its measured place."], "notes_on_the_results": {"notes": ["DFT reaches this structure both by itself and after a learned potential has taken the relaxation's first steps. No distortion of lower symmetry was looked for, except any that an order of spins or orbitals brings, so the crystal may be unstable against one.", "The strongest bonds, judged by their lengths, form separate AuSCl₅ groups, and the shortest contact between those is Cl–Cl at 3.05 Å.", "No moments survive from a start with parallel spins.", "The band gap is indirect, from a point near k = (0.25, 0, −0.03) to the zone-boundary point k = (0.5, 0, 0). At their nearest, the two edges' k-points lie 0.23 Å⁻¹ apart. The least direct gap lies at a point near k = (0.41, 0, 0.01). Here k is in the reciprocal axes of the conventional cell."]}, "run_times": {"relaxation_and_ground_state": ["r²SCAN+rVV10 single point, 2 runs (28 atoms, 12 k-points, spin-polarised): 9 to 20 s each on 16 vCPUs.", "r²SCAN+rVV10 single point (28 atoms, 12 k-points): 20 s on 4 vCPUs (AMD EPYC).", "r²SCAN+rVV10 relaxation, 4 runs (28 atoms): from 8 s (12 k-points, 5 steps) to 34 s (60 k-points, 2 steps) on 16 vCPUs, summing to 71 s.", "r²SCAN+rVV10 single point with band energies, 3 runs (28 atoms, 12 k-points): from 11 s (bands at 26 k-points) to 26 s (bands at 61 k-points) on 16 vCPUs, summing to 57 s.", "r²SCAN+rVV10+SOC single point with band energies (28 atoms, 12 k-points, bands at 15 k-points): 24 s on 16 vCPUs (AMD EPYC).", "Together these used 50 vCPU-minutes."]}}